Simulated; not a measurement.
{"formula": "Cr6GaSi", "space_group": "Pm-3", "property": "plasma frequency and Fermi velocity", "method": {"name": "r²SCAN", "program": "The DFT code and BoltzTraP2 26.3.1", "known_error": "In our tests on 28 metals, its plasma frequencies missed the measured ones by 13% in the median and were mostly too high, most of all in the magnets Fe and FeSn, at 1.7 and 2.6 times the measured."}, "notes": ["BoltzTraP2 interpolated the bands from 342 irreducible k-points. The sums over the Fermi surface are at 300 K, without spin–orbit coupling. The plasma frequency is Drude's, unscreened. All electrons are taken to have one mean free path λ, which isn't calculated. Correlations that make electrons heavier are left out.", "These are the figures of the magnetic order that is given, and can change much with that order.", "The remaining notes are on the crystal's structure and ground state.", "r²SCAN puts the magnetic metals Cr, Fe and Co too low in energy beside many of their compounds, so one that has been made can seem unstable, most of all where that element is among its competing phases.", "r²SCAN can give a metal moments that are too large, or that the real one lacks, and can choose the wrong order."], "caution": "The crystal's structure or ground state is in some doubt; see the notes after the results.", "structure": {"cell": {"a": 4.631}, "sites": [["Cr", "6f", 0.2556, 0, 0.5], ["Ga", "1a", 0, 0, 0], ["Si", "1b", 0.5, 0.5, 0.5]], "relaxed_in": "r²SCAN", "starting_structure": "a calculated one, made by putting other elements into a structure from the Materials Project or the Crystallography Open Database and relaxing it with the learned potential PET-OMat"}, "values": {"plasma_frequency_eV": 2.67, "rms_fermi_velocity_1e5_m_per_s": 2.89, "resistivity_times_mean_free_path_1e-16_ohm_m2": 20.6}, "ground_state": {"method": "r²SCAN", "program": "dft", "energy_above_hull_meV_per_atom": 74, "magnetic_order": "antiferromagnetic"}, "notes_on_the_results": {"notes": ["On their own k-mesh, these sums have 0.41 states per eV and atom at the Fermi level.", "The remaining notes are on the crystal's structure and ground state.", "In its magnetic order, a distortion strains the crystal by up to 1.0%, which is averaged out in the structure that is given."]}, "run_times": {"this_property": ["r²SCAN single point with band energies, 3 runs (8 atoms, 896 k-points, spin-polarised): from 19 s (bands at 120 k-points) to 31 s (bands at 320 k-points) on 16 vCPUs (AMD EPYC), summing to 79 s.", "BoltzTraP2, band interpolation and Boltzmann transport, 2 runs (8 atoms, 10 bands): 5 s (120 irreducible k-points) and 6 s (342 irreducible k-points) on 4 vCPUs (Intel Xeon).", "Together these used 22 vCPU-minutes."]}}